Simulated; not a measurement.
{"formula": "CaLaIrGa", "space_group": "Amm2", "property": "orbital make-up of the electronic states", "method": {"name": "r²SCAN, with Löwdin's projections of the states", "program": "our DFT code", "known_error": "In our tests on 61 crystals, our DFT code and VASP agreed within 0.05 eV on a centre and 1 point on a share nine times in ten, but another choice of orbitals often changes a share by 10 to 60% of itself, and typically moves a centre by 0.1 eV, or by 0.3 for an early metal's d and 0.7 for a metal's p."}, "notes": ["Our DFT code projects the states on free atoms' orbitals, made orthogonal by Löwdin's method, and our own script averages over energy, so counts and shares are approximate.", "A shell's centre is the mean energy of the middle 80% of its filled states, over all its element's atoms, and its marks are the means around their 10% and 90% points. Its count includes its share of the bonds, so a formally empty shell has one too.", "Energies are from the Fermi level, and states are counted down to −12 eV, or −17 for La 5d, Ga 4s and Ga 4p. A shell may have gaps between its marks, so its centre is a mean and needn't be a level. Weight in a distant band can pull a mark far out, and the centre too.", "Densities of states are of both spins, and are converged to about 5%, except beside narrow peaks and in dips. Those at the Fermi level are averaged over about 0.1 eV, so beside a steep edge they take in its tail.", "The rest of the states lies in shells that aren't named, such as most elements' outer s, or in no orbital, as between the atoms. Most metals' empty p shells aren't projected on, so their neighbours' counts and shares take in part of that weight.", "The empty d shell of Ca is projected on for the shares, and not for the counts.", "The d shells of Ca and La are wide enough to take in part of the neighbours' states, so their weight in the filled states and at the Fermi level can be too high.", "The f shell of La is empty in the free atom, so its count is mixed in from other states, and its weight in the filled states and at the Fermi level depends much on the projection.", "These states are calculated without spin–orbit coupling, which would split Ir 5d."], "structure": {"cell": {"a": 4.007, "b": 4.247, "c": 11.694}, "sites": [["Ca", "2a", 0, 0, 0], ["La", "2b", 0.5, 0, 0.2837], ["Ir", "2a", 0, 0, 0.7219], ["Ga", "2b", 0.5, 0, 0.583]], "relaxed_in": "r²SCAN", "starting_structure": "a calculated one from the Alexandria database"}, "values": {"filled_shells": {"La 5d": {"electrons_per_atom": 2.3, "centre_eV": -2.27, "lower_mark_eV": -4.9, "upper_mark_eV": -0.3}, "La 4f": {"electrons_per_atom": 0.2, "centre_eV": -1.74, "lower_mark_eV": -3.2, "upper_mark_eV": -0.3}, "Ir 5d": {"electrons_per_atom": 8.1, "centre_eV": -2.44, "lower_mark_eV": -3.4, "upper_mark_eV": -1.5}, "Ga 4s": {"electrons_per_atom": 1.4, "centre_eV": -6.42, "lower_mark_eV": -7.5, "upper_mark_eV": -2.2}, "Ga 4p": {"electrons_per_atom": 2.5, "centre_eV": -2.19, "lower_mark_eV": -4.3, "upper_mark_eV": -0.3}}, "states_at_the_fermi_level_per_eV_per_atom": 0.62, "mean_states_per_eV_per_atom_in_ranges_from_the_fermi_level": {"−1.5 to 0 eV": 0.49, "−0.3 to 0 eV": 0.63, "0 to 0.3 eV": 0.72, "0 to 1.5 eV": 0.77}, "shares_at_the_fermi_level_percent": {"La 5d": 28, "Ga 4p": 24, "Ca 3d": 16, "Ir 5d": 12, "La 4f": 3, "Ga 4s": 1, "the rest": 16}, "states_at_the_fermi_level_per_eV_per_atom_of_its_element": {"Ca 3d": 0.4, "La 5d": 0.7, "La 4f": 0.072, "Ir 5d": 0.31, "Ga 4s": 0.029, "Ga 4p": 0.59}}, "ground_state": {"method": "r²SCAN", "program": "our DFT code", "energy_above_hull_meV_per_atom": 24, "magnetic_order": "none"}, "notes_on_the_results": {"notes": ["Within 1.5 eV of the Fermi level the density of states, per eV and atom and averaged over about 0.1 eV, is highest (1.08) at the upper end of that range. Within 1.5 eV of the Fermi level it is lowest (0.11) at the lower end of that range."]}, "run_times": {"this_property": ["Our DFT code, r²SCAN single point with density of states, 2 runs (4 atoms, 9×9×9 k-mesh, 4,624-point k-mesh for the density of states): 24 to 26 s each on 16 vCPUs (AMD EPYC).", "Of these, the runs added for the analysis of the shells (methods run: r²SCAN) used 6.4 vCPU-minutes.", "Of these, the runs added for the analysis of the Fermi level (methods run: r²SCAN) used 6.9 vCPU-minutes.", "A calculation may also rest on runs that weren't added for it."]}}